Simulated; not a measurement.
{"formula": "Na2MoO4", "space_group": "Fd-3m", "property": "the electronic and static permittivities, Born charges and optical vibrations at Γ", "method": {"name": "the dielectric response, starting from the crystal as relaxed in r²SCAN+D4", "program": "our DFT code", "run_in": "r²SCAN+D4", "as_run": ["Our DFT code calculated the response to a field by perturbation theory in r²SCAN, and the vibrations at Γ from displacements in r²SCAN+D4, for the relaxed crystal."], "by_quantity": ["birefringence: r²SCAN, of the electrons alone, at long wavelengths; in size", "electronic permittivity: r²SCAN", "refractive index: r²SCAN, of the electrons alone, at long wavelengths"], "in_general": "Perturbation theory gives the electronic permittivity and, except in most magnets, the Born charges. Where it can't take the ground state's functional, another stands in. Harmonic vibrations give the ions' part. Against measurements, r²SCAN's electronic permittivity was typically 5% off (HSE06's 2%), at worst 31% high or 66% low, and the top frequency 3%. Across 120 crystals, r²SCAN's static permittivity was typically 4% off below 20, and 21% above. Our DFT code gives the electrons' response and force constants. A repeat uses VASP. Our own scripts take slopes where runs give only forces or Berry phases, impose symmetry and sum rules, find the modes, and apply Gonze and Lee's formulas."}, "notes": ["Our DFT code calculated the response to a field by perturbation theory in r²SCAN, and the vibrations at Γ from displacements in r²SCAN+D4, for the relaxed crystal."], "structure": {"origin_choice": 2, "cell": {"a": 9.036}, "sites": [["Na", "16c", 0, 0, 0], ["Mo", "8b", 0.375, 0.375, 0.375], ["O", "32e", 0.2618, 0.2618, 0.2618]], "relaxed_in": "r²SCAN+D4", "starting_structure": "a measured one from the Crystallography Open Database"}, "values": {"electronic_permittivity": "2.82 (in r²SCAN)", "static_permittivity": 5.8, "refractive_index": "1.679 (in r²SCAN)", "birefringence": "0 (in r²SCAN)", "lowest_optical_vibration_at_Γ_in_cm⁻¹": 124, "highest_vibration_at_Γ_without_the_longitudinal_shift_in_cm⁻¹": 913, "highest_vibration_at_Γ_with_the_longitudinal_shift_in_cm⁻¹": 919}, "notes_on_the_results": {"notes": ["Electronic permittivity ε∞, with the ions held: 2.82. Well below the gap and above the vibrations, the mean gives a refractive index of 1.679.", "Born charges in e, as means over directions: Na +1.24 (principal values +0.76, +1.48 and +1.48), Mo +3.38, O −1.47 (principal values −2.64, −0.88 and −0.88).", "Static permittivity, with the ions free and the cell held: 5.83. Of the 3.01 that the ions add to the mean, 1.41 comes from the vibration at 234 cm⁻¹ (kinetic energy 91% Na), 0.61 from that at 183 cm⁻¹ (78% Na and 17% Mo) and 0.54 from that at 838 cm⁻¹ (79% O and 21% Mo). The polar vibrations' mean frequency, weighted by what each adds and taken over inverse squares, is 247 cm⁻¹.", "Optical vibrations at Γ, without the longitudinal shift, in cm⁻¹: 124 (×3), 129 (×3), 180 (×3), 183* (×3), 210 (×2), 234* (×3), 251 (×3), 290, 310 (×2), 314* (×3), 381 (×2), 390 (×3), 820 (×3), 838* (×3), 908, 913. Those marked * are infrared-active. The lowest one's kinetic energy is 69% Mo and 31% O, and the highest one's 100% O. With the field that a long polar wave brings, the highest frequency in any direction is 919 cm⁻¹, and that vibration's kinetic energy is 79% O and 20% Mo."]}, "run_times": {"this_calculation": ["Our DFT code, r²SCAN+D4 finite-difference Γ-point phonons with their ground state (14 atoms, 4×4×4 k-mesh): 26 s on 16 vCPUs (AMD EPYC).", "Our DFT code, r²SCAN DFPT permittivity and Born charges with their ground state (14 atoms, 4×4×4 k-mesh): 20 s on 4 vCPUs (AMD EPYC).", "Together these used 8.3 vCPU-minutes."]}}